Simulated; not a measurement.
{"material": "amorphous SiO₂/largely crystalline HfO₂ with an oxide layer of 75% Gd and 25% V", "family": "dipole layers between amorphous silica and largely crystalline hafnia", "design": {"dopant": "V", "codopant": "Gd", "share": 75}, "added_cations_1e14_per_cm2": {"Gd": 5.44, "V": 1.81}, "method": "Learned potentials made this structure. NEP89 quenched the two films, and PET-MAD relaxed them, and then, with every mass set to 25 u, melted the middle of the stack at 5000 K, held it at 3200 K for 4.5 ps, cooled it to 1400 K in 9 ps and then to 100 K, and relaxed it. r²SCAN in VASP at 420 eV (PAW, Γ point, dipole correction) then relaxed it for up to 12 steps, towards 0.12 eV/Å. Atoms tagged 0 stayed where the potentials put them, and those tagged 2 moved as one body. A threshold shift is the vacuum step of a blank, which is the same stack with a layer of HfO₂, less this stack's. The learned potential is poor for open 4f shells, so it melted Y in place of Gd, and only the DFT relaxation tells the two apart. There Gd is trivalent, with its 4f electrons held in the core, so their levels are left out of the gap. Our DFT code has no PAW file of Eu, Gd or Yb with 4f in the core, so VASP calculated these cells. The undoped ones are our DFT code's.", "check_against_measurements": "This method missed its check: for six elements, differences between mean shifts were 0.32 V off, where 0.25 was allowed and predicting no change gives 0.44. That supports a large change's direction, and not its size. The other quantities are unchecked. Measured with Gd alone, in other stacks: about −0.35 V from a cap of unknown dose, though +0.11 V without the gate's silicon overlayer (Caraveo-Frescas et al., Applied Physics Letters, 2012). No measured shift was compared for V.", "limits": "There is no silicon channel, gate metal or fixed charge, and the layer was put at the interface by hand. The potentials have no explicit long-range electrostatics. PET-MAD's energies favour large dipoles more than r²SCAN's do, so it probably exaggerates differences between layers. The slab's free faces can set its gap. The melt's height is fixed by an assumed volume for each oxide, which the added thickness mostly repeats.", "note": "This is one small glass. Its step scatters from glass to glass by 0.6 to 1.2 V, depending on the layer, so only the mean of many is a prediction. A state's shares are of its weight inside VASP's PAW spheres, and another division would give other shares.", "zero_of_the_shifts": "The blank only adds HfO₂ to HfO₂, which should shift nothing, yet its vacuum step lies 0.26 ± 0.05 V from that of the stack with no layer, for an unknown cause. So the zero of these shifts is unsure by about that much, and those from the blank were mostly more negative than the measured ones.", "threshold_shift_of_all_cells_V": {"mean": -0.349, "standard_error": 0.066, "cells": 128, "mean_from_the_stack_with_no_layer": -0.084}, "r2SCAN": {"vacuum_step_hafnia_less_silica_eV": -1.573, "slab_gap_eV": 2.603, "highest_filled_state_shares": {"O": 0.92, "Si": 0.0, "Hf": 0.02, "Gd": 0.03, "V": 0.03}, "lowest_empty_state_shares": {"O": 0.17, "Si": 0.0, "Hf": 0.04, "Gd": 0.01, "V": 0.78}, "threshold_shift_V": -0.072, "largest_force_left_eV_per_angstrom": 0.879, "dopants": {"Gd": {"effective_coordination_number": 4.82, "oxygen_bond_angstrom": 2.285, "share_of_its_oxygens_on_Si": 0.3, "share_of_its_oxygens_on_Hf": 0.57}, "V": {"effective_coordination_number": 4.09, "oxygen_bond_angstrom": 1.732, "share_of_its_oxygens_on_Si": 0.11, "share_of_its_oxygens_on_Hf": 0.67}}, "Si_O_Si_bridges": 44, "oxygens_on_one_Si": 8, "O_O_bonds": 0}, "structure_from_the_learned_potentials": {"cell_angstrom": [10.5, 10.5, 29.0], "elements": "O O O O O O Si Si Si O O O Si O Si Si Si Si O O O O O Si O O O Si O O Si O O O Si O O O Si O O Si O O O O O Si Si O Si O O O O O Si O O Si O Si O Si Si Si O O Si O O O O Hf Hf O Hf Hf O O Hf O O O Hf O O O O O O O Hf O Hf O O O O O Hf Hf O O O Hf Hf Hf O Hf O Hf O O O Hf O Hf O O O O O Hf O O O O O Hf O O Hf O Hf O O O Hf O O Hf Hf O O O O O Gd Gd Gd O O O Gd Gd V O O O O V O Gd O O", "tags": "1100110000001101000110000111010110110110110000010000101110000101010101111222211212222121212221212122212221121111211212122121111222121111111122121111111111111111111111", "positions_angstrom": [[0.23, 5.738, 12.459], [5.253, 6.15, 12.225], [2.245, 6.961, 5.801], [9.739, 0.756, 5.014], [0.542, 9.399, 9.678], [6.809, 9.958, 10.098], [4.377, 3.445, 6.582], [8.325, 4.834, 6.363], [2.793, 5.748, 6.729], [3.972, 4.904, 5.95], [1.731, 2.239, 8.652], [9.006, 8.667, 5.342], [3.414, 0.885, 11.378], [3.913, 6.193, 15.656], [6.05, 4.673, 8.59], [6.945, 9.162, 11.504], [5.438, 9.182, 6.418], [8.047, 7.608, 6.139], [8.058, 1.578, 6.785], [2.794, 2.361, 11.035], [3.523, 7.193, 10.662], [2.16, 9.079, 7.552], [0.265, 2.458, 6.591], [9.608, 6.411, 8.374], [4.755, 3.789, 8.142], [7.054, 3.886, 9.61], [5.398, 8.784, 11.973], [8.802, 0.987, 12.256], [3.973, 8.956, 5.743], [0.562, 3.787, 10.572], [6.451, 1.424, 6.663], [7.808, 10.157, 12.538], [6.115, 3.663, 12.052], [10.213, 9.863, 7.221], [10.1, 4.963, 11.148], [2.867, 4.688, 9.886], [1.187, 9.284, 5.144], [5.372, 5.871, 9.42], [5.299, 4.711, 12.933], [9.506, 5.06, 7.475], [9.685, 5.998, 9.943], [4.379, 7.513, 12.036], [5.422, 9.258, 8.062], [1.712, 4.614, 7.201], [3.032, 2.526, 6.468], [6.487, 8.022, 6.012], [5.645, 2.652, 5.951], [3.739, 6.039, 9.533], [9.346, 2.083, 5.925], [3.34, 6.514, 8.042], [2.411, 8.58, 6.016], [6.914, 4.845, 7.209], [4.395, 0.422, 10.146], [8.411, 7.38, 7.748], [2.187, 10.343, 11.436], [0.317, 8.772, 12.298], [2.004, 3.274, 9.991], [0.404, 7.352, 8.145], [8.251, 6.157, 5.426], [1.647, 2.975, 7.223], [6.047, 0.08, 5.859], [0.659, 9.892, 11.208], [5.942, 1.275, 8.196], [7.436, 3.471, 11.13], [10.173, 9.781, 5.6], [5.602, 10.483, 9.147], [8.738, 3.546, 5.441], [10.07, 0.581, 11.326], [0.667, 8.96, 8.165], [3.841, 4.21, 13.404], [7.799, 7.812, 11.528], [3.991, 1.03, 12.875], [1.969, 9.448, 20.362], [1.977, 4.347, 22.453], [8.974, 4.34, 22.46], [0.225, 0.205, 22.162], [0.231, 6.93, 23.555], [7.441, 8.186, 19.808], [2.051, 4.021, 20.315], [7.228, 5.456, 22.175], [0.227, 8.472, 19.845], [7.228, 0.207, 22.169], [5.48, 5.786, 23.986], [0.21, 2.927, 21.971], [3.727, 1.677, 23.554], [5.291, 9.89, 16.314], [1.975, 0.537, 23.972], [2.589, 0.161, 15.712], [5.474, 2.975, 23.939], [8.97, 9.432, 20.36], [1.986, 8.23, 23.918], [3.744, 8.179, 21.966], [0.222, 1.678, 23.554], [7.231, 9.021, 17.943], [3.735, 6.932, 23.554], [0.082, 4.119, 18.397], [8.981, 8.227, 23.932], [6.332, 5.876, 16.878], [1.981, 5.79, 23.978], [1.969, 2.977, 23.921], [5.481, 9.592, 22.45], [5.246, 10.435, 18.345], [8.977, 0.532, 23.979], [3.73, 0.207, 22.16], [5.485, 8.228, 23.929], [7.183, 2.478, 19.84], [1.906, 0.353, 17.657], [5.48, 4.341, 22.462], [8.902, 8.291, 15.153], [3.651, 2.522, 19.772], [1.753, 1.573, 19.492], [5.51, 5.066, 18.67], [5.472, 0.532, 23.977], [8.989, 4.201, 20.393], [0.499, 9.15, 17.862], [7.224, 1.678, 23.562], [5.454, 9.073, 20.047], [8.976, 9.591, 22.452], [6.723, 1.406, 17.87], [8.984, 5.785, 23.983], [3.735, 2.928, 21.973], [3.497, 9.153, 18.096], [3.732, 5.454, 22.17], [10.409, 7.849, 16.395], [4.078, 6.422, 18.941], [5.454, 3.962, 20.35], [9.77, 6.182, 17.054], [8.968, 2.975, 23.937], [7.223, 2.925, 21.976], [1.979, 9.596, 22.446], [7.272, 3.926, 18.421], [0.227, 5.453, 22.169], [3.455, 8.098, 19.793], [7.707, 0.522, 15.501], [0.115, 2.722, 19.859], [6.946, 6.324, 19.398], [1.478, 7.367, 15.361], [8.968, 1.656, 19.75], [7.139, 9.195, 15.968], [1.648, 7.037, 19.509], [0.225, 8.178, 21.969], [7.233, 6.932, 23.561], [8.834, 5.275, 18.671], [7.234, 8.176, 21.971], [3.751, 1.231, 18.08], [9.377, 1.662, 13.584], [3.383, 7.638, 13.309], [3.849, 3.863, 18.258], [3.539, 8.734, 15.306], [10.206, 2.538, 15.337], [2.076, 5.182, 18.5], [9.286, 7.073, 19.53], [5.427, 1.357, 19.997], [8.151, 3.113, 16.02], [9.318, 7.574, 12.919], [2.124, 5.583, 13.954], [6.972, 1.944, 16.196], [8.663, 4.398, 11.673], [7.886, 1.947, 11.297], [0.498, 1.473, 16.982], [1.6, 3.621, 14.831], [5.585, 6.181, 15.43], [6.178, 4.998, 14.309], [3.47, 2.165, 14.577], [5.489, 2.375, 15.506], [5.968, 7.804, 14.94]]}, "structure_after_r2SCAN": {"cell_angstrom": [10.5, 10.5, 29.0], "elements": "O O O O O O Si Si Si O O O Si O Si Si Si Si O O O O O Si O O O Si O O Si O O O Si O O O Si O O Si O O O O O Si Si O Si O O O O O Si O O Si O Si O Si Si Si O O Si O O O O Hf Hf O Hf Hf O O Hf O O O Hf O O O O O O O Hf O Hf O O O O O Hf Hf O O O Hf Hf Hf O Hf O Hf O O O Hf O Hf O O O O O Hf O O O O O Hf O O Hf O Hf O O O Hf O O Hf Hf O O O O O Gd Gd Gd O O O Gd Gd V O O O O V O Gd O O", "tags": "1100110000001101000110000111010110110110110000010000101110000101010101111222211212222121212221212122212221121111211212122121111222121111111122121111111111111111111111", "positions_angstrom": [[0.267, 5.536, 12.379], [5.027, 6.101, 12.042], [2.245, 6.961, 5.801], [9.739, 0.756, 5.014], [0.567, 9.4, 9.669], [6.805, 10.036, 10.088], [4.377, 3.445, 6.582], [8.325, 4.834, 6.363], [2.793, 5.748, 6.729], [3.972, 4.904, 5.95], [1.731, 2.239, 8.652], [9.006, 8.667, 5.342], [3.354, 0.823, 11.436], [4.178, 6.176, 15.334], [6.05, 4.673, 8.59], [6.866, 9.191, 11.468], [5.438, 9.182, 6.418], [8.047, 7.608, 6.139], [8.058, 1.578, 6.785], [2.779, 2.312, 11.044], [3.425, 7.248, 10.51], [2.16, 9.079, 7.552], [0.265, 2.458, 6.591], [9.608, 6.411, 8.374], [4.755, 3.789, 8.142], [7.11, 3.861, 9.524], [5.309, 8.772, 11.836], [8.72, 0.944, 12.266], [3.973, 8.956, 5.743], [0.514, 3.672, 10.479], [6.451, 1.424, 6.663], [7.583, 10.193, 12.642], [5.994, 3.589, 11.81], [10.213, 9.863, 7.221], [10.082, 4.841, 11.068], [2.853, 4.658, 9.907], [1.187, 9.284, 5.144], [5.361, 5.852, 9.43], [5.213, 4.647, 12.706], [9.506, 5.06, 7.475], [9.683, 5.964, 9.94], [4.271, 7.53, 11.874], [5.422, 9.258, 8.062], [1.712, 4.614, 7.201], [3.032, 2.526, 6.468], [6.487, 8.022, 6.012], [5.645, 2.652, 5.951], [3.719, 6.007, 9.509], [9.346, 2.083, 5.925], [3.34, 6.514, 8.042], [2.411, 8.58, 6.016], [6.914, 4.845, 7.209], [4.336, 0.372, 10.18], [8.411, 7.38, 7.748], [2.082, 10.321, 11.529], [0.286, 8.533, 12.229], [2.009, 3.224, 9.988], [0.404, 7.352, 8.145], [8.251, 6.157, 5.426], [1.647, 2.975, 7.223], [6.047, 0.08, 5.859], [0.597, 9.75, 11.234], [5.942, 1.275, 8.196], [7.414, 3.41, 11.043], [10.173, 9.781, 5.6], [5.557, 10.497, 9.15], [8.738, 3.546, 5.441], [9.894, 0.324, 11.359], [0.667, 8.96, 8.165], [3.802, 4.138, 13.271], [7.729, 7.853, 11.452], [3.896, 0.937, 12.959], [1.683, 9.343, 19.438], [1.707, 4.234, 21.557], [8.704, 4.228, 21.563], [-0.045, 0.092, 21.265], [-0.039, 6.817, 22.658], [7.115, 8.053, 18.869], [1.814, 3.985, 19.355], [6.958, 5.343, 21.278], [-0.034, 8.254, 19.002], [6.958, 0.094, 21.272], [5.21, 5.673, 23.089], [-0.06, 2.814, 21.074], [3.457, 1.564, 22.658], [5.092, 10.238, 15.486], [1.705, 0.424, 23.075], [2.052, 0.396, 15.345], [5.204, 2.862, 23.042], [8.69, 9.135, 19.502], [1.716, 8.117, 23.021], [3.474, 8.066, 21.07], [-0.048, 1.565, 22.657], [6.79, 9.077, 17.099], [3.465, 6.819, 22.658], [-0.133, 4.075, 17.474], [8.711, 8.114, 23.035], [6.653, 5.906, 16.337], [1.711, 5.677, 23.081], [1.699, 2.864, 23.024], [5.211, 9.479, 21.554], [5.08, 10.461, 17.624], [8.707, 0.419, 23.083], [3.46, 0.094, 21.263], [5.215, 8.115, 23.033], [7.038, 2.363, 19.101], [1.632, 0.278, 17.368], [5.21, 4.228, 21.566], [8.799, 8.501, 14.774], [3.461, 2.541, 18.972], [1.694, 1.468, 19.054], [5.312, 5.034, 17.851], [5.202, 0.419, 23.081], [8.691, 4.084, 19.38], [0.218, 9.226, 17.224], [6.954, 1.565, 22.665], [5.197, 8.997, 19.228], [8.706, 9.478, 21.556], [6.673, 1.242, 17.327], [8.714, 5.672, 23.087], [3.465, 2.815, 21.077], [3.301, 9.145, 17.274], [3.462, 5.341, 21.273], [10.125, 7.694, 15.969], [3.909, 6.37, 18.165], [5.177, 3.935, 19.511], [9.622, 5.858, 15.799], [8.698, 2.862, 23.041], [6.953, 2.812, 21.08], [1.709, 9.483, 21.55], [6.874, 3.668, 17.554], [-0.043, 5.34, 21.272], [3.204, 7.995, 18.929], [7.709, 1.022, 15.113], [-0.083, 2.614, 18.916], [6.799, 6.167, 18.712], [1.422, 7.334, 15.187], [8.774, 1.506, 19.15], [7.011, 9.609, 15.183], [1.403, 6.945, 18.501], [-0.045, 8.065, 21.072], [6.963, 6.819, 22.664], [8.559, 5.043, 17.388], [6.964, 8.063, 21.075], [3.533, 1.238, 17.301], [9.433, 1.735, 13.456], [3.242, 7.666, 13.104], [3.735, 3.793, 17.351], [3.215, 9.075, 14.859], [10.358, 2.696, 15.175], [1.921, 5.087, 17.349], [9.082, 7.122, 17.904], [5.172, 1.289, 19.26], [8.392, 3.556, 15.712], [9.224, 7.276, 12.779], [2.129, 5.668, 13.763], [7.084, 2.389, 15.946], [8.627, 4.345, 11.621], [7.859, 1.895, 11.253], [0.186, 1.579, 17.029], [1.801, 3.879, 15.163], [5.808, 6.358, 14.941], [6.302, 5.063, 13.88], [3.534, 2.203, 14.753], [5.65, 2.832, 15.213], [6.108, 7.966, 14.349]]}, "run_times": ["melt and quench of 2 cells with the learned potential PET-MAD, 64 runs (166 atoms): 2,123 to 7,068 s each on 4 vCPUs (AMD EPYC, Intel Xeon).", "r²SCAN relaxation in VASP, 128 runs (166 atoms): 1,186 to 7,533 s each on 16 vCPUs (AMD EPYC, Intel Xeon).", "HSE06 single point in VASP, 4 runs (166 atoms): 1,596 to 2,105 s each on 16 vCPUs (AMD EPYC)."]}